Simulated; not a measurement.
{"formula": "Mg2NiO3", "space_group": "C2/m", "property": "relaxed structure and formation energy", "method": {"name": "r²SCAN+U (U = 2.4 eV on Ni)", "program": "dft", "known_error": "On oxides and halides with a U in our tests, it missed measured formation enthalpies by 0.03 eV per atom and volumes by 1% on average. Its competing phases and elements may have used any of our builds. Put on one zero, their energies agreed within 0.13 meV per atom in nine of ten, but about one magnetic run in fifty ended in another state."}, "notes": ["A learned potential took the relaxation's first steps, and DFT finished it. No distortion of lower symmetry was looked for, except any that an order of spins or orbitals brings, so the crystal may be unstable against one.", "The hull is built from a list of measured and predicted phases of these elements, in the same method. Most of those were relaxed by a learned potential and then loosely by DFT, which in a few left the potential's cell as it was.", "The energies of the metals with a U, and of O₂, F₂ and Cl₂, each have a shift that is fitted to measured formation enthalpies.", "A label such as Mg1 counts that element's sites, in the structure's order.", "The formation energy is relative to hcp Mg, Ni's fitted energy and O₂'s fitted energy.", "Its gap is called direct or indirect in the zone of the magnetic cell, which is twice as large as the crystal's primitive cell and folds its bands.", "In our tests on oxides of divalent Mn or Ni, the gap in r²SCAN with a U was mostly too narrow, by up to 1.8 eV.", "r²SCAN+U can choose the wrong magnetic order, or give one to a crystal that really has none."], "structure": {"cell": {"a": 5.144, "b": 8.91, "c": 5.127, "beta": 109.53}, "sites": [["Mg", "2a", 0, 0, 0], ["Mg", "2d", 0, 0.5, 0.5], ["Mg", "4g", 0, 0.3317, 0], ["Ni", "4h", 0, 0.1664, 0.5], ["O", "4i", 0.2524, 0, 0.7525], ["O", "8j", 0.25, 0.3341, 0.7524]], "relaxed_in": "r²SCAN+U (U = 2.4 eV on Ni)", "before_relaxation": {"source": "a calculated one from the Alexandria database", "space_group": "C2/m", "cell": {"a": 5.195, "b": 8.999, "c": 5.182, "beta": 109.53}, "sites": [["Mg", "2a", 0, 0, 0], ["Mg", "2d", 0, 0.5, 0.5], ["Mg", "4g", 0, 0.3317, 0], ["Ni", "4h", 0, 0.1665, 0.5], ["O", "4i", 0.252, 0, 0.7523], ["O", "8j", 0.2499, 0.334, 0.752]]}}, "values": {"formation_energy_eV_per_atom": -2.449, "energy_above_hull_meV_per_atom": 7, "band_gap_eV": 4.11, "gap_is_direct": false, "least_direct_gap_eV": 4.17, "density_g_per_cm3": 4.66, "volume_Å3_per_atom": 9.23, "magnetic_order": "antiferromagnetic", "kind_of_order_is_decided_in_this_method": true, "net_moment_μB_per_formula_unit": 0.0, "dimensions_of_bonding": 3, "is_polar": false, "nearest_neighbours_Å": {"Mg–O": 2.09, "Ni–O": 2.11}, "neighbours": {"Mg1": "6 O (4 at 2.09 and 2 at 2.10 Å) [MgO₆ octahedron]", "Mg2": "6 O at 2.10 Å [MgO₆ octahedron]", "Mg3": "6 O (4 at 2.09 and 2 at 2.10 Å) [MgO₆ octahedron]", "Ni": "6 O at 2.11 Å [NiO₆ octahedron]", "O1": "4 Mg at 2.10 Å and 2 Ni at 2.11 Å", "O2": "4 Mg (3 at 2.09 and 1 at 2.10 Å) and 2 Ni at 2.11 Å"}, "shortest_distances_of_other_pairs_Å": {"Mg–Mg": 2.96, "Mg–Ni": 2.96, "Ni–Ni": 2.97}, "lowest_mixture_of_other_formulas": [{"formula": "Mg3NiO4", "space_group": "Pm-3m", "share_of_atoms": 0.833, "formation_energy_eV_per_atom": -2.607, "structure_is_from": "the Materials Project"}, {"formula": "MgNi3O4", "space_group": "Pm-3m", "share_of_atoms": 0.167, "formation_energy_eV_per_atom": -1.7, "structure_is_from": "our own calculations"}], "energy_above_that_mixture_meV_per_atom": 7}, "notes_on_the_results": {"notes": ["Through their 6 O, Mg1 and Mg3 each share edges with 8 Mg and 4 Ni, and corners with 2 Mg (Mg–O–Mg 179°) and 4 Ni. Through its 6 O, Mg2 shares edges with 6 Mg and 6 Ni, and corners with 6 Mg (Mg–O–Mg 179°). Through its 6 O, Ni shares edges with 9 Mg and 3 Ni, and corners with 6 Mg.", "Another structure of this formula, one from OQMD in space group Immm, lies 5 meV per atom below the crystal, which counts as a tie, and has nearly the same volume.", "Occupations of the d shells' natural orbitals, out of 1 for each spin, with U = 2.4 eV on Ni: Ni, majority 1.00 × 5 and minority 1.00 × 3, 0.15 × 2."]}, "run_times": {"relaxation_and_ground_state": ["The learned potential PET-OMat, first guess at the structure, which DFT may not use (12 atoms): 10 s on 4 vCPUs (Intel Xeon).", "r²SCAN+U single point, 14 runs: from 6 s (12 atoms, 96 k-points, spin-polarised, light settings) to 10 s (24 atoms, 50 k-points, spin-polarised, light settings) on 4 vCPUs (AMD EPYC), summing to 1.9 min.", "r²SCAN+U single point, 6 runs (spin-polarised): from 5 s (24 atoms, 48 k-points, light settings) to 14 s (24 atoms, 196 k-points) on 16 vCPUs, summing to 58 s.", "r²SCAN+U relaxation (12 atoms, 100 k-points, spin-polarised, 5 steps): 21 s on 4 vCPUs (Intel Xeon).", "r²SCAN+U single point with band energies, 3 runs (24 atoms, 196 k-points, spin-polarised): from 19 s (bands at 66 k-points) to 34 s (bands at 61 k-points) on 16 vCPUs, summing to 73 s.", "Together these used 45 vCPU-minutes."]}}